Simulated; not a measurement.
{"formula": "Na2HfSi2O7", "space_group": "P-1", "property": "point defect", "of": {"defect": "Na vacancy", "site": ["Na", "2i", 0.2399, 0.3875, 0.1057]}, "method": {"name": "r²SCAN supercell at one k-point, searched from several starting structures in PBEsol, corrected for its size, and set against HSE06's band edges", "program": "VASP 6.6.1, with our DFT code for the band edges and the permittivity, and pydefect 0.10.1 for the correction", "known_error": "This sort of defect wasn't checked systematically, but donors' levels deeper than 0.1 eV were 0.4 eV from measured ones on average, and anion vacancies' 0.6 eV, and localised holes were up to 0.8 eV too deep; formation energies were 0.5 eV off for Schottky and Frenkel pairs, nearly all in halides, and a like calculation of neutral oxygen vacancies was 0.8 eV off."}, "notes": ["Charges from +1 to −1 were calculated, in a supercell of 96 atoms whose images lie 10.6 Å apart. There, at one mean-value k-point, away from Γ, VASP relaxed eleven defect structures with PBEsol, and then, with r²SCAN, the best at each charge that the defect held. A relaxation stops, often at its first step in the second functional, once it is predicted to gain under 4 meV more in the first or 8 meV in the second, and that gain is counted. One that runs out of steps may have up to 50 meV left. The size correction (after Kumagai and Oba) uses a static permittivity of 8.0 to 12.0 by axis. Of two sites it is on the one that is lowest at a charge of −1, by 0.46 eV in PBEsol. Its other charges were started only there, and on another site its levels may differ.", "The remaining notes are on the crystal's structure and ground state.", "The gap in r²SCAN is typically 20 to 30% too narrow, by our tests."], "caution": "Some of these results are doubtful; see the notes after them.", "values": {"host_band_gap_eV": 6.48, "stable_charges": [0, -1], "further_charges_may_be_stable": true, "transition_levels": [{"charges": "0/-1", "above_valence_band_eV": 1.39, "below_conduction_band_eV": 5.09, "kind": "hole localised at the defect"}], "formation_energy_with_fermi_level_at_valence_band_top_eV": {"0": 1.55, "-1": 2.94}, "formation_energy_with_fermi_level_in_mid_gap_eV": -0.3, "growth_for_these_energies": {"favours_the_defect": "most", "chemical_potentials_from_elements_at_0_K_eV": {"Na": -2.72}, "in_equilibrium_with": ["O₂ gas at 1000 K and 1 bar", "solid Na₂HfSi₄O₁₁ (structure by analogy)", "solid HfSiO₄ from the Materials Project"]}, "opposite_growth": {"chemical_potentials_from_elements_at_0_K_eV": {"Na": -0.6}, "in_equilibrium_with": ["elemental Si", "solid Na₄Hf₂Si₃O₁₂ from the Materials Project", "solid Na₂SiO₃ from the Materials Project"], "adds_to_formation_energy_eV": 2.12}, "unpaired_electrons": {"0": 1, "-1": 0}, "capture_of_a_carrier": {"charge_before": 0, "captures": "electron", "zero_phonon_line_eV": 5.09, "relaxation_energy_eV": 1.62, "mean_phonon_energy_meV": 68, "huang_rhys_factor": 23.7, "classical_barrier_to_nonradiative_capture_eV": 1.87, "emission_peak_if_radiative_eV": 3.47, "emission_width_at_300_K_eV": 0.84}}, "structure": {"cell": {"a": 5.43, "b": 6.558, "c": 8.839, "alpha": 70.98, "beta": 87.72, "gamma": 86.04}, "sites": [["Na", "2i", 0.2399, 0.3875, 0.1057], ["Na", "2i", 0.2604, 0.1539, 0.5072], ["Hf", "2i", 0.2783, 0.7925, 0.2725], ["Si", "2i", 0.1867, 0.5606, 0.6643], ["Si", "2i", 0.2737, 0.8516, 0.8549], ["O", "2i", 0.0363, 0.0092, 0.7863], ["O", "2i", 0.0978, 0.5062, 0.326], ["O", "2i", 0.2196, 0.6139, 0.8348], ["O", "2i", 0.2167, 0.7804, 0.5138], ["O", "2i", 0.3218, 0.7849, 0.0438], ["O", "2i", 0.3879, 0.3713, 0.6627], ["O", "2i", 0.4738, 0.0701, 0.2463]], "relaxed_in": "r²SCAN", "starting_structure": "a calculated one from the Materials Cloud three-dimensional crystals database, as copied in the data set Massive Atomic Diversity"}, "ground_state": {"method": "r²SCAN", "program": "our DFT code", "energy_above_hull_meV_per_atom": 0, "magnetic_order": "none"}, "notes_on_the_results": {"notes": ["Aligned by the mean electrostatic potential, HSE06's valence-band top lies 0.79 eV below r²SCAN's, and its conduction-band bottom 0.27 eV above r²SCAN's, whose gap is 5.41 eV with the supercell's settings. These values leave out spin–orbit coupling, which hardly changes the ground state's gap. Unless it is said below, a deep level stays put while those edges move, so its depth changes by that edge's shift.", "At the level (0/−1) the hole is localised on a single O (one with 1 Hf, 1 Na and 1 Si neighbours). Its energy is taken from the orbital that it empties, in the distorted cell with that orbital filled, since r²SCAN would spread it out, and moves with the valence-band top from r²SCAN to HSE06. It isn't known whether the defect can turn positive, since no starting structure put a second hole into the first one's distortion.", "At a charge of −1, its 5 nearest O (at first 2.36 to 2.55 Å away) move about 0.1 Å outwards. At a charge of 0 the defect has the localised hole. 80% of its orbital is on one O, with 7% on another O nearby. The first O's bond to Si, of 1.61 Å, lengthens by 0.08 Å, its bond to Hf, of 2.03 Å, lengthens by 0.30 Å, and its bond to Na, of 2.41 Å, lengthens by 0.03 Å.", "At a charge of 0 the defect can capture an electron from the conduction-band bottom, which frees 5.09 eV. The atoms then move, by 3.4 amu^½ Å in mass-weighted distance, and give 1.62 eV to phonons, so the emission peaks at 3.47 eV. Of that relaxation, 0.42 eV is the correction for the cell's size, mostly for the ions' polarisation beyond it. The motion and its forces are only those within the cell. By the forces that set off that motion, the phonons' mean energy is 68 meV, and so the Huang–Rhys factor is 24. That makes the band 0.78 eV wide at half its height in the cold, and 0.84 eV at 300 K. The two states' parabolas cross 1.9 eV up, which is the classical barrier to capture without light. Any error in HSE06's gap passes into these energies. Stiff modes rule the phonons' mean energy, so the Huang–Rhys factor is a lower bound. The electron is taken from its band's edge, though by this method it first traps itself in this crystal, by perhaps 0.18 eV, which would lower the zero-phonon line by as much. In our tests in GaN, this method's emission peaks were 0.15 to 0.9 eV too low.", "By this method a hole also traps itself in the perfect crystal, by 1.02 eV, so no more than the rest of its depth binds it to the defect.", "With the Fermi level at the valence-band top, the formation energy is 2.65 eV at a charge of +1. By these runs that charge is never stable, and in a larger cell the defect may not keep it.", "O₂ is taken as no richer than at 1000 K and 1 bar, and all else is at 0 K. With the Fermi level less than 3.54 eV below the conduction-band bottom its energy is below zero, so it would form until it had pushed the Fermi level back.", "HSE06 often makes so wide a gap too narrow, by a few tenths of an eV or, in the widest, by over 2 eV, so levels may lie further from one edge or both than is given, and one just inside the true gap may be missed. The edges' error also passes into the formation energies of charged states, and of those with a shallow or localised carrier."]}, "run_times": {"this_property": ["Our DFT code, r²SCAN single point (24 atoms, 45 k-points): 7 s on 16 vCPUs (AMD EPYC).", "Our DFT code, HSE06 single point (24 atoms, 18 k-points): 53 s on 16 vCPUs (AMD EPYC).", "Our DFT code, r²SCAN single point with band energies (24 atoms, 72 k-points, bands at 4 k-points): 9 s on 16 vCPUs (AMD EPYC).", "Our DFT code, r²SCAN DFPT Γ-point phonons, permittivity and Born charges with their ground state (24 atoms, 45 k-points, further k-points of its own for the field's response): 70 s on 16 vCPUs (AMD EPYC).", "pydefect, finite-size charge corrections, 19 runs: 2 to 4 s each on 4 vCPUs, summing to 50 s.", "Its runs, timed or not, include those on the perfect crystal, and any on an element, but not those behind its hull of competing phases."]}}